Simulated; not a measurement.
{"reaction": "SiMe3(OtBu) → SiMe3(OH) + Me2C=CH2", "what": "Loss of an alkene from OtBu in (tert-butoxy)trimethylsilane, in the gas", "ligands": {"Me": "methyl", "OtBu": "tert-butoxo", "OH": "hydroxo"}, "about": "Each species is calculated as one uncharged molecule in vacuum, in its lowest form found, whatever its form in a real solid, liquid or vapour. Molecules are chosen to fill series, and some have never been made.", "series": ["Loss of an alkene from OtBu in MMe3(OtBu), in the gas", "Loss of an alkene from X in SiMe3X, in the gas", "Loss of an alkene from OtBu in Si(OtBu)Z3, in the gas"], "method": {"program": "The DFT code, in Gaussian basis sets, with all electrons and scalar relativity (X2C).", "structures": "Shapes, conformers and spins were searched with the learned potential OrbMol-v2. The lowest few of each spin were then relaxed in PBE0-D3(BJ), which also gave the harmonic vibrations. That used x2c-TZVPPall on C and H, and the energies' basis on other atoms.", "energies": "Single points on those structures, each with a search for lower electronic states, in x2c-TZVPPall (quadruple zeta from K on) with added diffuse functions, and with no counterpoise correction. Open shells are unrestricted, and so is a singlet where that lowers it. Each species has the spin that is lowest in ωB97M-V, which is the main method. ωB97M(2) is a double hybrid.", "CCSD(T)": "On restricted Hartree–Fock orbitals, in x2c-TZVPPall, plus MP2's change on going to x2c-QZVPPall with added diffuse functions. Hf to Hg instead have cc-pwCVTZ-PP and cc-pwCVQZ-PP, with core potentials. The valence is correlated, with any shells just under it, and the rest is frozen. It isn't extrapolated to a complete basis.", "thermal_terms": "An ideal gas at 1 bar, of rigid rotors with PBE0-D3(BJ)'s unscaled harmonic vibrations. The entropy of modes under about 100 cm⁻¹ is damped by Grimme's formula. Only one conformer counts, so entropies and free energies of floppy molecules are rough. All the methods share these terms, and the spin–orbit shift.", "charges_and_bond_orders": "Intrinsic charges and spin populations come from the DFT code's own form of intrinsic atomic orbitals, and bond orders are Wiberg–Mayer indices in similar orbitals.", "spin_orbit_coupling": "Only degenerate radicals' first-order lowering is counted, from their PBE0 orbitals, or for a free atom from the DFT code's built-in PBE atom."}, "check_against_measurements": "This kind of step is unchecked, as the check had no such case. On 16 measured enthalpies of reductive elimination (of H2, CH4, SiH4 or a halogen, mostly from groups 13 and 14), ωB97M-V is off by a mean of 11 kJ/mol (3.7%), and passes the marks that were set beforehand.", "check_of_the_search": "Of 139 random reactions that were searched again, with 2.5 times the effort and other random starts, 0 of 263 species and 2 of 32 saddles came out over 4 kJ/mol lower. The largest fall in a barrier was 41 kJ/mol (13%). The reaction enthalpies moved by a mean of 0.1 kJ/mol (0.04%). That leaves out 1 whose repeat hadn't ended.", "products_less_reactants": {"enthalpy_at_298_K_kJ_per_mol": {"ωB97M-V": 58.6, "PBE0-D3(BJ)": 61.3, "r²SCAN-D4": 57.9, "ωB97M(2)": 58.8, "CCSD(T)": 55.5}, "agreement": "The 5 values agree on its sign. They span 6 kJ/mol, or 10% of ωB97M-V's.", "its_parts_kJ_per_mol": {"ωB97M-V electronic energy": 68.5, "spin–orbit shift": 0.0, "PBE0-D3(BJ) zero-point energy": -12.8, "heating to 298 K": 3.0}, "PBE0-D3(BJ)_entropy_at_298_K_J_per_mol_K": 187, "ωB97M-V_Gibbs_energy_at_1_bar_kJ_per_mol": {"298 K": 3, "500 K": -36, "700 K": -76}, "D3(BJ)_dispersion's_part_of_PBE0's_value_kJ_per_mol": 18.2}, "barrier": {"path": "One step, in the reactant's spin, in which a hydrogen moves from the alkyl group's second carbon to the ligand's donor atom, whose bond to that group breaks. No other mechanism was searched, and one may be faster.", "search": "It's the lowest found in 24 tries with the learned potential OrbMol-v2, refined in PBE0-D3(BJ). Only the potential's own saddle, which lies close by, was followed downhill to both sides.", "check_against_measurements": "This kind of step is unchecked, as the check had no such case. A check on 9 measured activation energies (of β-hydride elimination from alkyls of B, Al and Ga, and of the decay of SiH4, Si2H6 and GeH4) missed its marks, as only 5 gave a saddle in PBE0. With ωB97M-V added for such saddles, 9 of the same cases give one, and ωB97M-V is off by a mean of 10 kJ/mol (6.3%), and most on Si2H6, whose saddle lies under its products. Its changes between like molecules are 83% off, and too few are clear for a verdict.", "from_the_separate_reactants_to_the_saddle_without_tunnelling": {"enthalpy_at_298_K_kJ_per_mol": {"ωB97M-V": 239.6, "PBE0-D3(BJ)": 231.3, "r²SCAN-D4": 215.2, "ωB97M(2)": 241.0, "CCSD(T)": 246.1}, "agreement": "The 5 values agree on its sign. They span 31 kJ/mol, or 13% of ωB97M-V's.", "its_parts_kJ_per_mol": {"ωB97M-V electronic energy": 259.1, "spin–orbit shift": 0.0, "PBE0-D3(BJ) zero-point energy": -21.2, "heating to 298 K": 1.7}, "PBE0-D3(BJ)_entropy_at_298_K_J_per_mol_K": 16, "ωB97M-V_Gibbs_energy_at_1_bar_kJ_per_mol": {"298 K": 235, "500 K": 232, "700 K": 230}, "D3(BJ)_dispersion's_part_of_PBE0's_value_kJ_per_mol": 1.8}, "saddle_in_PBE0-D3(BJ)": {"imaginary_wavenumber_cm⁻¹": 1474, "breaking": [{"bond": "C–H", "length_Å": 1.267, "order": 0.5}, {"bond": "O–C", "length_Å": 2.124, "order": 0.29}], "forming": [{"bond": "O–H", "length_Å": 1.387, "order": 0.28}], "moving_hydrogen's_intrinsic_charge_e": 0.33, "centre's_intrinsic_charge_e": 1.38, "atoms_Å": "Si 0.000 0.000 0.000; C -1.405 -1.189 -0.387; H -1.482 -1.979 0.364; H -1.252 -1.666 -1.358; H -2.367 -0.669 -0.419; C -0.355 0.796 1.667; H -1.293 1.358 1.650; H 0.444 1.486 1.946; H -0.440 0.045 2.457; C 1.592 -0.985 0.119; H 1.522 -1.767 0.879; H 1.822 -1.464 -0.836; H 2.431 -0.334 0.376; C -2.311 2.399 -1.611; C -0.925 2.836 -1.906; C -0.336 2.523 -3.150; C -0.312 3.853 -1.020; O 0.129 1.164 -1.129; H -2.986 3.185 -1.972; H -2.480 2.271 -0.543; H -2.556 1.479 -2.136; H 0.144 1.580 -2.452; H 0.478 3.152 -3.494; H -0.975 2.101 -3.917; H 0.766 3.898 -1.161; H -0.536 3.664 0.028; H -0.735 4.827 -1.295"}}, "rates": {"method": "Transition-state theory for this one path, with no tunnelling or recrossing. It's capped where the step or its reverse would outrun the collisions of hard spheres 5 Å across. It's the forward rate alone, in the high-pressure limit, so a small molecule at a reactor's pressure can be far slower, and a surface far faster. The rates aren't checked against measurements, and an error of 10 kJ/mol changes one 8-fold at 300 °C. The methods share their entropies, whose error can be tenfold too, and isn't in the spread.", "200 °C": {"log10_of_the_rate_per_s": {"ωB97M-V": -12.7, "PBE0-D3(BJ)": -11.8, "r²SCAN-D4": -10.0, "ωB97M(2)": -12.8, "CCSD(T)": -13.4}, "spread_across_methods_in_powers_of_ten": 3.4, "in_ωB97M-V": {"set_by": "the saddle", "ΔH_kJ_per_mol": 240, "log10_of_the_prefactor_of_exp(−ΔH/RT)_per_s": 13.8}}, "300 °C": {"log10_of_the_rate_per_s": {"ωB97M-V": -8.0, "PBE0-D3(BJ)": -7.3, "r²SCAN-D4": -5.8, "ωB97M(2)": -8.2, "CCSD(T)": -8.6}, "spread_across_methods_in_powers_of_ten": 2.8, "in_ωB97M-V": {"set_by": "the saddle", "ΔH_kJ_per_mol": 240, "log10_of_the_prefactor_of_exp(−ΔH/RT)_per_s": 13.9}}, "400 °C": {"log10_of_the_rate_per_s": {"ωB97M-V": -4.7, "PBE0-D3(BJ)": -4.1, "r²SCAN-D4": -2.8, "ωB97M(2)": -4.8, "CCSD(T)": -5.2}, "spread_across_methods_in_powers_of_ten": 2.4, "in_ωB97M-V": {"set_by": "the saddle", "ΔH_kJ_per_mol": 240, "log10_of_the_prefactor_of_exp(−ΔH/RT)_per_s": 13.9}}}, "species": [{"species": "SiMe3(OtBu)", "name": "(tert-butoxy)trimethylsilane", "formula": "C7H18OSi", "spin": "singlet", "starts_relaxed": {"by the learned potential": 32, "by DFT, until clearly higher": 2}, "in_PBE0-D3(BJ)": {"bonds_to_the_centre": [{"ligand": "Me", "count": 2, "distances_Å": {"Si–C": 1.863}, "bond_order": 0.88, "relaxed_force_constant_N_per_m": 295, "ligand's_intrinsic_charge_e": -0.3}, {"ligand": "Me", "count": 1, "distances_Å": {"Si–C": 1.873}, "bond_order": 0.85, "relaxed_force_constant_N_per_m": 281, "ligand's_intrinsic_charge_e": -0.32}, {"ligand": "OtBu", "count": 1, "distances_Å": {"Si–O": 1.648}, "bond_order": 0.79, "relaxed_force_constant_N_per_m": 435, "ligand's_intrinsic_charge_e": -0.44}], "angles_degrees": {"C–Si–C": [109, 110], "C–Si–O": [104, 112, 113]}, "centre's_charge_e": {"intrinsic": 1.38, "Bader": 2.97}, "dipole_moment_D": 0.93, "highest_filled_level_eV": -7.5, "orbital_gap_eV": 7.25, "zero_point_energy_kJ_per_mol": 623.0, "entropy_at_298_K_J_per_mol_K": 473, "strongest_harmonic_infrared_bands_[cm⁻¹,km/mol]": [[857, 193], [879, 128], [1079, 281], [1234, 163], [3136, 132]], "atoms_Å": "Si 0.000 0.000 0.000; C 0.991 1.375 0.775; H 1.062 1.237 1.856; H 2.005 1.398 0.372; H 0.528 2.347 0.588; C -0.092 0.249 -1.854; H -0.678 -0.528 -2.350; H 0.903 0.262 -2.303; H -0.569 1.208 -2.074; C -1.735 0.007 0.702; H -1.720 -0.209 1.773; H -2.382 -0.727 0.218; H -2.191 0.991 0.567; C 1.388 -3.543 1.097; C 0.757 -2.721 -0.016; C 1.562 -2.871 -1.299; C -0.683 -3.163 -0.236; O 0.818 -1.369 0.415; H 0.822 -3.421 2.022; H 1.409 -4.602 0.836; H 2.410 -3.206 1.275; H 2.582 -2.515 -1.143; H 1.116 -2.292 -2.109; H 1.603 -3.917 -1.610; H -1.154 -2.587 -1.036; H -0.718 -4.216 -0.520; H -1.268 -3.033 0.676"}}, {"species": "SiMe3(OH)", "name": "hydroxytrimethylsilane", "formula": "C3H10OSi", "spin": "singlet", "starts_relaxed": {"by the learned potential": 24, "by DFT, until clearly higher": 1}, "in_PBE0-D3(BJ)": {"bonds_to_the_centre": [{"ligand": "Me", "count": 3, "distances_Å": {"Si–C": 1.87}, "bond_order": 0.85, "relaxed_force_constant_N_per_m": 286, "ligand's_intrinsic_charge_e": -0.32}, {"ligand": "OH", "count": 1, "distances_Å": {"Si–O": 1.661}, "bond_order": 0.79, "relaxed_force_constant_N_per_m": 433, "ligand's_intrinsic_charge_e": -0.47}], "angles_degrees": {"C–Si–C": [109, 111], "C–Si–O": [105, 110]}, "centre's_charge_e": {"intrinsic": 1.41, "Bader": 2.97}, "dipole_moment_D": 1.3, "highest_filled_level_eV": -7.99, "orbital_gap_eV": 7.66, "zero_point_energy_kJ_per_mol": 326.9, "entropy_at_298_K_J_per_mol_K": 370, "strongest_harmonic_infrared_bands_[cm⁻¹,km/mol]": [[743, 62], [858, 114], [888, 249], [929, 90], [1275, 119]], "atoms_Å": "Si 0.000 0.000 0.000; C 1.639 -0.864 0.254; H 2.250 -0.335 0.989; H 1.491 -1.885 0.611; H 2.212 -0.913 -0.675; C -0.991 0.028 1.575; H -0.461 0.569 2.361; H -1.182 -0.986 1.931; H -1.954 0.517 1.418; C 0.304 1.733 -0.632; H -0.638 2.258 -0.802; H 0.889 2.314 0.086; H 0.858 1.723 -1.574; O -0.938 -0.849 -1.076; H -0.595 -0.974 -1.959"}}, {"species": "Me2C=CH2", "name": "isobutene", "formula": "C4H8", "smiles": "C=C(C)C", "spin": "singlet"}], "run_times": ["search over shapes, conformers and spins, with the learned potential OrbMol-v2, 3 runs (12 to 27 atoms): 18 to 90 s each on 4 vCPUs (AMD EPYC, Intel Xeon).", "PBE0-D3(BJ) relaxations and vibrations, in the DFT code (27 atoms): 189 s on 8 vCPUs (AMD EPYC).", "single points in four functionals, with PBE0's charges and bond orders, in the DFT code, 2 runs (27 atoms): 169 to 194 s each on 8 vCPUs (AMD EPYC).", "PBE0-D3(BJ) relaxations and vibrations, in the DFT code, 2 runs (12 to 15 atoms): 16 to 35 s each on 4 vCPUs (AMD EPYC).", "single points in four functionals, with PBE0's charges and bond orders, in the DFT code, 2 runs (12 to 15 atoms): 53 to 58 s each on 4 vCPUs (AMD EPYC).", "CCSD(T) in a triple-zeta basis, and MP2 in a quadruple-zeta one, in the DFT code, 2 runs (27 atoms): 790 to 798 s each on 32 vCPUs (Intel Xeon).", "CCSD(T) in a triple-zeta basis, and MP2 in a quadruple-zeta one, in the DFT code (15 atoms): 36 s on 16 vCPUs (AMD EPYC).", "CCSD(T) in a triple-zeta basis, and MP2 in a quadruple-zeta one, in the DFT code (12 atoms): 16 s on 8 vCPUs (AMD EPYC).", "search for the saddle point, with the learned potential OrbMol-v2 (27 atoms): 426 s on 4 vCPUs (AMD EPYC).", "PBE0-D3(BJ) saddle search and vibrations, in the DFT code (27 atoms): 150 s on 8 vCPUs (AMD EPYC)."]}